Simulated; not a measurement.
{"formula": "MnRhSi", "space_group": "Pnma", "property": "Bader charges", "method": {"name": "r²SCAN, with Bader's analysis of the density", "program": "our DFT code", "known_error": "In our tests on over 100 crystals, our DFT code's and VASP's mean charges of an element differed by 0.01 e in the median, and by about 0.3 e at most, in perchlorates, where our DFT code's match a calculation with all the electrons."}, "notes": ["A Bader charge is not an oxidation state: in a salt it's usually smaller, and in an alloy it also counts how the atoms share the space.", "Our own script averages the atoms' charges, and gives any maximum of the density on a bond between two like atoms of a non-metal or metalloid to those atoms.", "Electrons between the atoms, as in an electride, count as an atom's unless the density has a maximum there.", "The remaining notes are on the crystal's structure and ground state.", "r²SCAN can give a metal moments that are too large, or that the real one lacks, and can choose the wrong order.", "r²SCAN's large moments on Mn made several metals' volumes over 5% too large in our tests."], "values": {"mean_charges_e": {"Mn": 0.85, "Rh": -1.27, "Si": 0.41}, "mean_basin_volumes_Å3": {"Mn": 11.2, "Rh": 18.3, "Si": 12.2}}, "structure": {"cell": {"a": 6.084, "b": 3.821, "c": 7.177}, "sites": [["Mn", "4c", 0.027, 0.25, 0.1811], ["Rh", "4c", 0.1613, 0.25, 0.5639], ["Si", "4c", 0.2734, 0.25, 0.8773]], "relaxed_in": "r²SCAN", "starting_structure": "a calculated one from the Materials Project"}, "ground_state": {"method": "r²SCAN", "program": "our DFT code", "energy_above_hull_meV_per_atom": 0, "magnetic_order": "ferromagnetic"}, "run_times": {"this_property": ["Our DFT code, r²SCAN single point with Bader charges (12 atoms, 528 k-points, spin-polarised): 28 s on 16 vCPUs (AMD EPYC)."]}}